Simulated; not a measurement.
{"formula": "Ca2TiNbO6", "space_group": "P2_1/m", "property": "electric field gradients and quadrupole couplings", "method": {"name": "r²SCAN+U (U = 1.4 eV on Ti)", "program": "dft", "known_error": "In our tests on 74 crystals, none a known magnet or with a U, 83 quadrupole couplings lay typically 10% from the measured ones, but small ones can be far off, and in four salts with nearly degenerate d orbitals Fe's Mössbauer splittings were mostly 1.6 to 3 times too large."}, "notes": ["The gradients are for atoms at rest. Vzz is the tensor's principal value of largest size. A coupling is the size of eQVzz/h, for the isotope's tabulated quadrupole moment Q (Stone, IAEA, INDC(NDS)-0833, 2021). A site's number counts its element's sites in the structure's order.", "The gradients are those of the magnetic state, whose order, uneven filling of the orbitals or slight distortion can give a site a gradient or an asymmetry that the structure's symmetry forbids. Where it makes a site's atoms differ, the largest is given. An NQR line leaves out the hyperfine field of that order, which would split it.", "The remaining notes are on the crystal's structure and ground state.", "r²SCAN+U can choose the wrong magnetic order, or give one to a crystal that really has none.", "A U can give moments to a compound with one d electron that really has none, as it does the metal SrVO₃, and VO₂, whose ions really pair."], "caution": "The crystal's structure or ground state is in some doubt; see the notes after the results.", "values": {"sites": {"Ca1": {"Vzz_1e21_V_per_m2": -2.12, "asymmetry": 0.26, "isotope": "43Ca", "quadrupole_coupling_size_MHz": 2.09, "highest_NQR_line_MHz": 0.444}, "Ca2": {"Vzz_1e21_V_per_m2": -2.07, "asymmetry": 0.01, "isotope": "43Ca", "quadrupole_coupling_size_MHz": 2.04, "highest_NQR_line_MHz": 0.438}, "Ti": {"Vzz_1e21_V_per_m2": 4.52, "asymmetry": 0.46, "isotope": "49Ti", "quadrupole_coupling_size_MHz": 27.0, "highest_NQR_line_MHz": 5.66}, "Nb": {"Vzz_1e21_V_per_m2": 7.24, "asymmetry": 0.16, "Vzz_axis": "towards a neighbouring O", "isotope": "93Nb", "quadrupole_coupling_size_MHz": 56.0, "highest_NQR_line_MHz": 9.31}, "O1": {"Vzz_1e21_V_per_m2": 1.58, "asymmetry": 0.37, "isotope": "17O", "quadrupole_coupling_size_MHz": 0.979, "highest_NQR_line_MHz": 0.286}, "O2": {"Vzz_1e21_V_per_m2": 1.0, "asymmetry": 0.74, "isotope": "17O", "quadrupole_coupling_size_MHz": 0.618, "highest_NQR_line_MHz": 0.171}, "O3": {"Vzz_1e21_V_per_m2": -1.73, "asymmetry": 0.62, "isotope": "17O", "quadrupole_coupling_size_MHz": 1.07, "highest_NQR_line_MHz": 0.302}, "O4": {"Vzz_1e21_V_per_m2": -1.64, "asymmetry": 0.4, "isotope": "17O", "quadrupole_coupling_size_MHz": 1.02, "highest_NQR_line_MHz": 0.296}}}, "structure": {"cell": {"a": 5.468, "b": 7.71, "c": 5.642, "beta": 90.23}, "sites": [["Ca", "2e", 0.014, 0.25, 0.4393], ["Ca", "2e", 0.4852, 0.25, 0.9535], ["Ti", "2a", 0, 0, 0], ["Nb", "2d", 0.5, 0, 0.5], ["O", "2e", 0.5978, 0.25, 0.5305], ["O", "2e", 0.9077, 0.25, 0.0247], ["O", "4f", 0.2112, 0.0489, 0.6985], ["O", "4f", 0.3037, 0.0509, 0.2135]], "relaxed_in": "r²SCAN+U (U = 1.4 eV on Ti)", "starting_structure": "a calculated one from the Open Quantum Materials Database"}, "ground_state": {"method": "r²SCAN+U", "program": "dft", "energy_above_hull_meV_per_atom": 12, "magnetic_order": "antiferromagnetic"}, "notes_on_the_results": {"notes": ["By Löwdin's projections, Nb's d orbitals hold 3.11 electrons, and dxy + dx²−y² − (dxz + dyz)/2 − dz² is +0.09, with z along the axis of Vzz. These counts move charge from anions to cations, so they compare only between sites with like neighbours, and to about 0.03 electron. A positive imbalance makes Vzz more positive, but uneven p orbitals, which aren't counted, often outweigh it.", "The remaining notes are on the crystal's structure and ground state.", "The electrons with a U may settle in several states, and this is the lowest that a search found in this cell."]}, "run_times": {"this_property": ["r²SCAN+U single point with electric field gradients (40 atoms, 105 k-points, spin-polarised): 59 s on 16 vCPUs (AMD EPYC).", "r²SCAN+U single point (40 atoms, 105 k-points, spin-polarised): 78 s on 16 vCPUs (AMD EPYC).", "Together these used 37 vCPU-minutes."]}}